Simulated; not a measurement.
{"series": "NiCp(NO)* → Ni(NO)* + (Cp)* (Cp is cyclopentadienyl, C5H5), on the clean faces of conductors", "what_changes": "the face", "about": "These values are gathered from the members' own records, and the series may have further members that aren't given here. A pair of members is compared in the methods that have both. The methods disagree on it if two put it in opposite orders, each by more than any stated margin, and it's otherwise too close to tell if one is within that margin. Signs are counted likewise. A percentage is null where the mean size is within the margin. Agreement between methods doesn't show that they're right.", "quantities": [{"quantity": "the reaction's energy, in eV", "methods_and_checks": ["Plane-wave PAW DFT. rev-vdW-DF2 made the structures and vibrations, from starts that learned potentials proposed, and r²SCAN+rVV10, optB88-vdW and RPBE are single points on those structures. optB88-vdW is close kin to rev-vdW-DF2, so their agreement shows little, and RPBE has no dispersion, so it binds large fragments too weakly. A star marks what is adsorbed. Each fragment is alone in its cell on a clean face, where a film that grows is crowded and rough. Energies are electronic, with no zero-point energy unless they say so. Against 9 binding energies of H, O and small molecules on Ru, Rh and Ir, derived from measurements, the mean absolute error was 0.33 eV (29% of the mean size) in rev-vdW-DF2, 0.49 (43%) in r²SCAN+rVV10, 0.33 (29%) in optB88-vdW and 0.29 (25%) in RPBE. In rev-vdW-DF2, all of them were too strong. RPBE's error is mostly that of NH₃ and two alkanes, which it binds too weakly or not at all. In rev-vdW-DF2, 7 differences between them of over 0.2 eV (0.61 on average) were 25% off, and 100% had the right sign. So rev-vdW-DF2 missed our pass mark (0.2 eV and 25%, with differences under 50% off and 85% right in sign). Trends between faces are barely tested. No measured case had a halogen, a precursor or a large ligand, or was on Mo or a compound. In all 26 whole reactions that were checked against tabulated enthalpies (of metal halides, carbonyls and RuO₄), all four methods put the way from the gaseous precursor to the film too far uphill, by a mean 1.6 to 1.9 eV a molecule (47% to 57% of the mean size). Their spread doesn't show this error, and how it's shared among the steps is unknown."], "members": [{"member": "Ni(111)", "note": "Ni(NO)* has a ligand that touches its Ni only by another atom than the usual N, which is 2.47 Å away.", "rev-vdW-DF2": -0.12, "r²SCAN+rVV10": -0.04, "optB88-vdW": -0.01, "RPBE": 0.45}, {"member": "NiAl(100)", "note": "NiCp(NO)* has a ring that lies on the slab, and holds its Ni by only one carbon, so it's well on the way to splitting.", "rev-vdW-DF2": -0.33, "r²SCAN+rVV10": -0.15, "optB88-vdW": -0.25, "RPBE": -0.78}, {"member": "NiAl(110)", "rev-vdW-DF2": 1.17, "r²SCAN+rVV10": 1.33, "optB88-vdW": 1.36, "RPBE": 1.01}, {"member": "NiSi(010)", "rev-vdW-DF2": -0.49, "r²SCAN+rVV10": -0.68, "optB88-vdW": -0.34, "RPBE": -0.19}, {"member": "NiSi(111)", "rev-vdW-DF2": -0.54, "r²SCAN+rVV10": -0.52, "optB88-vdW": -0.38, "RPBE": -0.55}, {"member": "NiSi₂(111)", "rev-vdW-DF2": 0.02, "r²SCAN+rVV10": 0.13, "optB88-vdW": 0.14, "RPBE": -0.3}, {"member": "Ni₂Al₃(10-11)", "note": "Ni(NO)* has a ligand that touches its Ni only by another atom than the usual N, which is 3.09 Å away.", "r²SCAN+rVV10": -0.41, "optB88-vdW": -0.65, "RPBE": -0.36}, {"member": "δ-Ni₂Si(100)", "note": "NiCp(NO)* has a ring that lies on the slab, and holds its Ni by only one carbon, so it's well on the way to splitting.", "rev-vdW-DF2": 0.25, "r²SCAN+rVV10": 0.34, "optB88-vdW": 0.26, "RPBE": 0.07}]}, {"quantity": "the barrier, as the rise from the reactants to the highest of them, the top and the products, in eV", "methods_and_checks": ["Plane-wave PAW DFT. rev-vdW-DF2 made the structures and vibrations, from starts that learned potentials proposed, and r²SCAN+rVV10, optB88-vdW and RPBE are single points on those structures. optB88-vdW is close kin to rev-vdW-DF2, so their agreement shows little, and RPBE has no dispersion, so it binds large fragments too weakly. A star marks what is adsorbed. Each fragment is alone in its cell on a clean face, where a film that grows is crowded and rough. Energies are electronic, with no zero-point energy unless they say so. Against 15 barriers of small molecules on Ru, Rh, Ir and NiAl, derived from measurements (three are those of functionals that match molecular beams, one of them RPBE), the mean absolute error was 0.41 eV (46% of the mean size) in rev-vdW-DF2, 0.50 (55%) in r²SCAN+rVV10, 0.35 (39%) in optB88-vdW and 0.16 (18%) in RPBE. On average rev-vdW-DF2 put the 7 from the gas 0.56 eV (77%) too low, the 5 splittings on the surface 0.29 eV (31%) too low and the 3 recombinations 0.28 eV (22%) too high. In rev-vdW-DF2, 29 differences between them of over 0.2 eV (0.87 on average) were 58% off, and 86% had the right sign. So rev-vdW-DF2 missed our pass mark (0.2 eV and 25%, with differences under 50% off and 85% right in sign). RPBE met it. Trends between faces are barely tested. No measured case had a halogen, a precursor or a large ligand, or was on Mo or a silicide. In all 26 whole reactions that were checked against tabulated enthalpies (of metal halides, carbonyls and RuO₄), all four methods put the way from the gaseous precursor to the film too far uphill, by a mean 1.6 to 1.9 eV a molecule (47% to 57% of the mean size). Their spread doesn't show this error, and how it's shared among the steps is unknown."], "members": [{"member": "Ni(111)", "note": "On the lowest proposed path DFT couldn't converge this step's saddle, so the barrier is only an estimate, which may be too high or too low. Ni(NO)* has a ligand that touches its Ni only by another atom than the usual N, which is 2.47 Å away.", "r²SCAN+rVV10": 0.76, "optB88-vdW": 0.73, "RPBE": 1.37}, {"member": "NiAl(100)", "note": "On the lowest proposed path DFT found no saddle, and its products relaxed straight back to the reactants. The path may rise further, so the barrier is a lower bound for it. NiCp(NO)* has a ring that lies on the slab, and holds its Ni by only one carbon, so it's well on the way to splitting. On PET-MAD the molecule broke as it landed in 32 of 112 tries, so it probably also has a faster way to split than this one.", "rev-vdW-DF2": 0.28, "r²SCAN+rVV10": 0.43, "optB88-vdW": 0.21, "RPBE": 0.21}, {"member": "NiAl(110)", "rev-vdW-DF2": 1.62, "r²SCAN+rVV10": 1.82, "optB88-vdW": 1.64, "RPBE": 1.98}, {"member": "NiSi(010)", "note": "On the lowest proposed path DFT found no saddle, and its products relaxed straight back to the reactants. The path may rise further, so the barrier is a lower bound for it.", "rev-vdW-DF2": 0.84, "r²SCAN+rVV10": 0.97, "optB88-vdW": 0.82, "RPBE": 0.96}, {"member": "NiSi(111)", "rev-vdW-DF2": 1.15, "r²SCAN+rVV10": 1.25, "optB88-vdW": 1.18, "RPBE": 1.53}, {"member": "NiSi₂(111)", "rev-vdW-DF2": 0.23, "r²SCAN+rVV10": 0.38, "optB88-vdW": 0.29, "RPBE": 0.17}, {"member": "Ni₂Al₃(10-11)", "note": "On the lowest proposed path DFT found no saddle, and its products relaxed straight back to the reactants. The path may rise further, so the barrier is a lower bound for it. Ni(NO)* has a ligand that touches its Ni only by another atom than the usual N, which is 3.09 Å away. On PET-MAD the molecule broke as it landed in 25 of 112 tries, so it probably also has a faster way to split than this one.", "rev-vdW-DF2": 0.32, "r²SCAN+rVV10": 0.47, "optB88-vdW": 0.33, "RPBE": 0.36}, {"member": "δ-Ni₂Si(100)", "note": "NiCp(NO)* has a ring that lies on the slab, and holds its Ni by only one carbon, so it's well on the way to splitting.", "rev-vdW-DF2": 1.08, "r²SCAN+rVV10": 1.2, "optB88-vdW": 1.05, "RPBE": 1.0}]}]}